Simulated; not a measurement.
{"formula": "Au5Sn6", "space_group": "C2/m", "property": "relaxed structure and formation energy", "method": {"name": "r²SCAN", "program": "dft", "known_error": "On alloys and other crystals with few anions or none in our tests, it missed measured formation enthalpies by 0.05 eV per atom and volumes by 1.5% on average. Its competing phases and elements may have used any of our builds. Put on one zero, their energies agreed within 0.13 meV per atom in nine of ten, but about one magnetic run in fifty ended in another state."}, "notes": ["A learned potential took the relaxation's first steps, and DFT finished it. No distortion of lower symmetry was looked for, except any that an order of spins or orbitals brings, so the crystal may be unstable against one.", "The values with spin–orbit coupling rest on a further run, with no atom moved. All the others leave it out.", "The hull is built from a list of measured and predicted phases of these elements, in the same method. Most of those were relaxed by a learned potential and then loosely by DFT, which in a few left the potential's cell as it was.", "In our tests the cohesive energies of 22 transition metals missed by 0.4 eV per atom on average, and a compound carries its elements' errors in proportion.", "The states at the Fermi level are averaged over about 0.1 eV.", "A label such as Au1 counts that element's sites, in the structure's order.", "The formation energy is relative to fcc Au and grey Sn.", "Our list of phases has no other structure of this formula, so none was compared.", "r²SCAN puts grey tin, the reference for Sn, about 0.1 eV per atom too far below white tin, the metal (against the real difference in Mehl et al., arXiv:2010.07168). So a metal's formation energy can be about 0.1 eV too high for each Sn atom, as our fit to measured intermetallics also finds, with a wide scatter. That changes its energy above the hull only where elemental Sn is a competing phase."], "structure": {"cell": {"a": 6.665, "b": 11.567, "c": 7.487, "beta": 107.37}, "sites": [["Au", "2a", 0, 0, 0], ["Au", "4g", 0, 0.3694, 0], ["Au", "4h", 0, 0.185, 0.5], ["Sn", "4i", 0.2006, 0, 0.7237], ["Sn", "8j", 0.2155, 0.1855, 0.2183]], "relaxed_in": "r²SCAN", "before_relaxation": {"source": "a calculated one from the Alexandria database", "space_group": "C2/m", "cell": {"a": 6.532, "b": 11.61, "c": 7.742, "beta": 105.94}, "sites": [["Au", "2a", 0, 0, 0], ["Au", "4g", 0, 0.3726, 0], ["Au", "4h", 0, 0.1881, 0.5], ["Sn", "4i", 0.2013, 0, 0.7177], ["Sn", "8j", 0.2111, 0.1873, 0.2154]]}}, "values": {"formation_energy_eV_per_atom": -0.047, "energy_above_hull_meV_per_atom": 76, "cohesive_energy_eV_per_atom": 3.38, "band_gap_eV": 0.0, "states_at_fermi_level_per_eV_per_atom": 0.41, "unenhanced_sommerfeld_coefficient_mJ_per_K2_per_mol_of_atoms": 0.97, "density_g_per_cm3": 10.23, "volume_Å3_per_atom": 25.04, "magnetic_order": "none", "formation_energy_with_spin_orbit_eV_per_atom": -0.052, "band_gap_with_spin_orbit_eV": 0.0, "states_at_fermi_level_with_spin_orbit_per_eV_per_atom": 0.4, "dimensions_of_bonding": 3, "is_polar": false, "nearest_neighbours_Å": {"Au–Sn": 2.78}, "neighbours": {"Au1": "6 Sn (2 at 2.78 and 4 at 2.82 Å) [octahedron, angles 81 to 99°]", "Au2": "6 Sn (2 at 2.80, 2 at 2.84 and 2 at 2.92 Å) and 1 Au at 3.02 Å", "Au3": "6 Sn (2 at 2.80, 2 at 2.81 and 2 at 2.88 Å) [octahedron, angles 79 to 116°]", "Sn1": "5 Au (1 at 2.78, 2 at 2.80 and 2 at 2.84 Å) [distorted square pyramid]", "Sn2": "5 Au at 2.80 to 2.92 Å [square pyramid]"}, "shortest_distances_of_other_pairs_Å": {"Sn–Sn": 3.61}, "lowest_mixture_of_other_formulas": [{"formula": "AuSn", "space_group": "P6_3/mmc", "share_of_atoms": 0.545, "formation_energy_eV_per_atom": -0.13, "structure_is_from": "the Materials Project"}, {"formula": "Au2Sn3", "space_group": "Pnma", "share_of_atoms": 0.455, "formation_energy_eV_per_atom": -0.115, "structure_is_from": "our own calculations"}], "energy_above_that_mixture_meV_per_atom": 76}, "notes_on_the_results": {"notes": ["No lower state came from starting with parallel spins."]}, "run_times": {"relaxation_and_ground_state": ["The learned potential PET-MAD, first guess at the structure, which DFT may not use (11 atoms): 14 s on 4 vCPUs (AMD EPYC).", "r²SCAN single point, 5 runs (11 atoms): from 19 s (135 k-points, light settings) to 43 s (135 k-points, spin-polarised, light settings) on 4 vCPUs, summing to 2.7 min.", "r²SCAN relaxation (11 atoms, 180 k-points, 5 steps): 45 s on 4 vCPUs (Intel Xeon 6975P-C).", "r²SCAN relaxation (11 atoms, 360 k-points, 5 steps): 4 s on one H100 GPU.", "r²SCAN single point with band energies (11 atoms, 180 k-points, bands at 227 k-points): 63 s on 4 vCPUs (Intel Xeon 6975P-C).", "r²SCAN single point with density of states (11 atoms, 80 k-points, 640-point k-mesh for the density of states): 50 s on 4 vCPUs (Intel Xeon Platinum 8488C).", "r²SCAN+SOC single point with density of states (11 atoms, 80 k-points, 640-point k-mesh for the density of states): 39 s on 16 vCPUs (AMD EPYC).", "Together these used 33 vCPU-minutes and 4 s of an H100."]}}